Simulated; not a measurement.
{"formula": "CsCu2GeF8", "space_group": "C2/m", "property": "effective masses", "method": {"name": "r²SCAN without spin–orbit coupling or phonons, as the bare bands' conductivity masses, averaged over each edge's carriers at 300 K", "program": "The DFT code and BoltzTraP2 26.3.1", "known_error": "Our tests don't cover masses that fail their checks, or that are from a gap under 0.1 eV."}, "notes": ["Carrier masses, by BoltzTraP2 on the DFT code's bands in r²SCAN without spin–orbit coupling, whose gap is 0.09 eV. They are averaged over the carriers in all of a band edge's valleys at 300 K, with one relaxation time. Below, k is in the reciprocal axes of the conventional cell. The figures in these notes are only a guide, and aren't given as values.", "Values are capped at 50 mₑ. A heavier mass is only rough, and the interpolation's noise can make it far too light.", "The remaining notes are on the crystal's structure and ground state.", "r²SCAN can choose the wrong magnetic order, or give one to a crystal that really has none."], "caution": "Some of these results are doubtful; see the notes after them.", "structure": {"cell": {"a": 8.396, "b": 5.983, "c": 7.892, "beta": 114.91}, "sites": [["Cs", "2a", 0, 0, 0], ["Cu", "4i", 0.4439, 0, 0.7819], ["Ge", "2c", 0, 0, 0.5], ["F", "4i", 0.232, 0, 0.5473], ["F", "4i", 0.3501, 0, 0.9839], ["F", "8j", 0.0403, 0.2142, 0.674]], "relaxed_in": "r²SCAN", "starting_structure": "a calculated one from the Alexandria database"}, "values": {"electron_mass_mₑ": null, "hole_mass_mₑ": null}, "ground_state": {"method": "r²SCAN", "program": "dft", "energy_above_hull_meV_per_atom": 104, "magnetic_order": "ferromagnetic", "kind_of_order_is_decided_in_this_method": false}, "notes_on_the_results": {"notes": ["Electrons, whose edge lies at the zone-boundary point k = (1, 0, 0): 1.89 mₑ at 4° from the normal to the ab plane, 3.79 along b and 15.4 at 4° from a, with a harmonic mean of 3.49. Their density-of-states mass, that of one band with both spins which would hold as many carriers as all their valleys do, is 2.36 mₑ. At the edge's own wavevector, the next band of its spin lies 3.95 eV higher. Among the states within 0.1 eV of the edge, that vertical distance falls to about 2.31 eV. The other spin's edge lies about 1.80 eV higher.", "Holes, whose edge lies at a point near k = (0, 0.71, 0): 14.2 mₑ at 2° from the normal to the ab plane, 26.0 along b and 50 at 2° from a, with a harmonic mean of 23.3. Their band comes within 0.02 eV of that edge at the zone-boundary point k = (1, 0, 0), where the gap counts as direct. Their density-of-states mass, that of one band with both spins which would hold as many carriers as all their valleys do, is 16.0 mₑ. At the edge's own wavevector, the next band of its spin lies 1.14 eV lower. Among the states within 0.1 eV of the edge, that vertical distance falls to about 0.97 eV. The other spin's edge lies about 1.21 eV lower.", "With a gap under 0.1 eV the masses are unsure, since a slight error in the levels could close it, or change a light mass greatly.", "The remaining notes are on the crystal's structure and ground state.", "The magnetic order is undecided, since the lowest states are too close to rank with confidence.", "The gap depends on the order: in r²SCAN and on the same k-points, another state, with opposed spins and no net moment, has a gap of 0.21 eV.", "Without a U, the gap in r²SCAN of a compound with moments on an open d shell can be several times too narrow."]}, "run_times": {"this_property": ["r²SCAN single point with band energies, 5 runs (12 atoms, 588 k-points, spin-polarised): from 33 s (bands at 97 k-points) to 51 s (bands at 320 k-points) on 16 vCPUs (Intel Xeon), summing to 3.3 min.", "BoltzTraP2, band interpolation and Boltzmann transport (12 atoms, 2 bands, 347 irreducible k-points): 4 s on 4 vCPUs (Intel Xeon).", "Together these used 54 vCPU-minutes."]}}